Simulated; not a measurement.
{"formula": "TiAl5", "space_group": "Cmmm", "property": "orbital make-up of the electronic states", "method": {"name": "r²SCAN, with Löwdin's projections of the states", "program": "our DFT code", "known_error": "In our tests on 61 crystals, our DFT code and VASP agreed within 0.05 eV on a centre and 1 point on a share nine times in ten, but another choice of orbitals often changes a share by 10 to 60% of itself, and typically moves a centre by 0.1 eV, or by 0.3 for an early metal's d and 0.7 for a metal's p."}, "notes": ["Our DFT code projects the states on free atoms' orbitals, made orthogonal by Löwdin's method, and our own script averages over energy, so counts and shares are approximate.", "A shell's centre is the mean energy of the middle 80% of its filled states, over all its element's atoms, and its marks are the means around their 10% and 90% points. Its count includes its share of the bonds, so a formally empty shell has one too.", "Energies are from the Fermi level, and states are counted down to −17 eV. A shell may have gaps between its marks, so its centre is a mean and needn't be a level. Weight in a distant band can pull a mark far out, and the centre too.", "Densities of states are of both spins, and are converged to about 5%, except beside narrow peaks and in dips. Those at the Fermi level are averaged over about 0.1 eV, so beside a steep edge they take in its tail.", "The rest of the states lies in shells that aren't named, such as most elements' outer s, or in no orbital, as between the atoms. Most metals' empty p shells aren't projected on, so their neighbours' counts and shares take in part of that weight."], "structure": {"cell": {"a": 3.926, "b": 12.458, "c": 3.871}, "sites": [["Ti", "2a", 0, 0, 0], ["Al", "2c", 0.5, 0, 0.5], ["Al", "4i", 0, 0.3382, 0], ["Al", "4j", 0, 0.1675, 0.5]], "relaxed_in": "r²SCAN", "starting_structure": "a calculated one from the Alexandria database"}, "values": {"filled_shells": {"Ti 3d": {"electrons_per_atom": 3.2, "centre_eV": -1.96, "lower_mark_eV": -4.8, "upper_mark_eV": -0.3}, "Al 3p": {"electrons_per_atom": 2.1, "centre_eV": -4.29, "lower_mark_eV": -8.6, "upper_mark_eV": -1.0}}, "states_at_the_fermi_level_per_eV_per_atom": 0.66, "mean_states_per_eV_per_atom_in_ranges_from_the_fermi_level": {"−1.5 to 0 eV": 0.38, "−0.3 to 0 eV": 0.5, "0 to 0.3 eV": 0.69, "0 to 1.5 eV": 0.63}, "shares_at_the_fermi_level_percent": {"Ti 3d": 39, "Al 3p": 38, "the rest": 22}, "states_at_the_fermi_level_per_eV_per_atom_of_its_element": {"Ti 3d": 1.56, "Al 3p": 0.3}}, "ground_state": {"method": "r²SCAN", "program": "our DFT code", "energy_above_hull_meV_per_atom": 79, "magnetic_order": "none"}, "notes_on_the_results": {"notes": ["Within 1.5 eV of the Fermi level the density of states, per eV and atom and averaged over about 0.1 eV, is highest (0.79) at +1.45 eV. Within 1.5 eV of the Fermi level it is lowest (0.28) at −0.55 eV."]}, "run_times": {"this_property": ["Our DFT code, r²SCAN single point with density of states (6 atoms, 900 k-points, 5,508-point k-mesh for the density of states): 12 s on 16 vCPUs (AMD EPYC)."]}}